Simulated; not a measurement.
{"formula": "LaY5N6", "space_group": "C2/m", "property": "infrared spectrum", "method": {"name": "r²SCAN, from the harmonic vibrations at Γ and the Born charges", "program": "dft", "known_error": "In our tests of r²SCAN on 200 measured infrared and Raman lines of 41 crystals, half of the frequencies were within 1.6% and nine in ten within 7%, soft ones worst, but no intensity was compared with a measurement."}, "notes": ["By symmetry, the optical modes are 7Ag + 8Bg, seen in Raman spectra alone; and 7Au + 11Bu, seen in infrared spectra alone.", "Only a few kinds of bond are examined in naming a mode's motion, so it may also stretch others.", "The lines are at their harmonic, transverse frequencies. Stability away from Γ wasn't calculated. Intensities are areas, averaged over directions and for a mole of the formula as it's written. A relative one has the largest as 100, and is null where symmetry forbids the line. Brackets give the direction of the field that is absorbed. Only the main shares of the kinetic energy are given."], "caution": "Some of these results are doubtful; see the notes after them.", "structure": {"cell": {"a": 6.088, "b": 10.545, "c": 6.08, "beta": 109.48}, "sites": [["La", "2a", 0, 0, 0], ["Y", "2d", 0, 0.5, 0.5], ["Y", "4g", 0, 0.3336, 0], ["Y", "4h", 0, 0.1687, 0.5], ["N", "4i", 0.2591, 0, 0.7449], ["N", "8j", 0.243, 0.328, 0.7453]], "relaxed_in": "r²SCAN", "starting_structure": "a calculated one from the Alexandria database"}, "values": {"infrared_active_lines": 18, "strongest_line_cm-1": 74, "its_intensity_km_per_mol": 8022, "total_intensity_km_per_mol": 28215, "highest_polar_longitudinal_frequency_cm-1": 540, "lines": [{"frequency_cm-1": 74, "symmetry": "Bu (⊥ b)", "relative_intensity": 100, "raman_active": false, "kinetic_energy": "N 84%", "motion": "stretches Y–N"}, {"frequency_cm-1": 105, "symmetry": "Bu (⊥ b)", "relative_intensity": 78, "raman_active": false, "kinetic_energy": "N 65%, La 19%, Y 16%", "motion": "stretches Y–N"}, {"frequency_cm-1": 108, "symmetry": "Au (∥ b)", "relative_intensity": 94, "raman_active": false, "kinetic_energy": "N 76%", "motion": "stretches Y–N"}, {"frequency_cm-1": 119, "symmetry": "Bu (⊥ b)", "relative_intensity": 3, "raman_active": false, "kinetic_energy": "Y 68%, La 29%"}, {"frequency_cm-1": 122, "symmetry": "Au (∥ b)", "relative_intensity": 8, "raman_active": false, "kinetic_energy": "Y 72%, La 22%"}, {"frequency_cm-1": 136, "symmetry": "Bu (⊥ b)", "relative_intensity": 9, "raman_active": false, "kinetic_energy": "Y 65%, La 28%"}, {"frequency_cm-1": 137, "symmetry": "Bg", "relative_intensity": null, "raman_active": true, "kinetic_energy": "Y 98%"}, {"frequency_cm-1": 158, "symmetry": "Bg", "relative_intensity": null, "raman_active": true, "kinetic_energy": "Y 99%"}, {"frequency_cm-1": 159, "symmetry": "Bu (⊥ b)", "relative_intensity": 13, "raman_active": false, "kinetic_energy": "Y 67%, La 22%"}, {"frequency_cm-1": 176, "symmetry": "Au (∥ b)", "relative_intensity": 2, "raman_active": false, "kinetic_energy": "Y 71%, La 26%"}, {"frequency_cm-1": 178, "symmetry": "Ag", "relative_intensity": null, "raman_active": true, "kinetic_energy": "Y 96%"}, {"frequency_cm-1": 186, "symmetry": "Bg", "relative_intensity": null, "raman_active": true, "kinetic_energy": "Y 95%"}, {"frequency_cm-1": 199, "symmetry": "Bu (⊥ b)", "relative_intensity": 4, "raman_active": false, "kinetic_energy": "Y 71%, La 25%"}, {"frequency_cm-1": 224, "symmetry": "Au (∥ b)", "relative_intensity": 7, "raman_active": false, "kinetic_energy": "Y 74%, La 20%"}, {"frequency_cm-1": 232, "symmetry": "Bu (⊥ b)", "relative_intensity": 8, "raman_active": false, "kinetic_energy": "Y 74%, La 17%"}, {"frequency_cm-1": 232, "symmetry": "Bg", "relative_intensity": null, "raman_active": true, "kinetic_energy": "Y 94%"}, {"frequency_cm-1": 237, "symmetry": "Ag", "relative_intensity": null, "raman_active": true, "kinetic_energy": "Y 99%"}, {"frequency_cm-1": 291, "symmetry": "Bu (⊥ b)", "relative_intensity": 3, "raman_active": false, "kinetic_energy": "Y 87%"}, {"frequency_cm-1": 326, "symmetry": "Bu (⊥ b)", "relative_intensity": 4, "raman_active": false, "kinetic_energy": "N 94%", "motion": "stretches Y–N"}, {"frequency_cm-1": 331, "symmetry": "Bg", "relative_intensity": null, "raman_active": true, "kinetic_energy": "N 98%", "motion": "stretches Y–N"}, {"frequency_cm-1": 339, "symmetry": "Ag", "relative_intensity": null, "raman_active": true, "kinetic_energy": "N 98%", "motion": "stretches Y–N"}, {"frequency_cm-1": 343, "symmetry": "Au (∥ b)", "relative_intensity": 3, "raman_active": false, "kinetic_energy": "N 98%", "motion": "stretches Y–N"}, {"frequency_cm-1": 359, "symmetry": "Bg", "relative_intensity": null, "raman_active": true, "kinetic_energy": "N 93%", "motion": "stretches Y–N"}, {"frequency_cm-1": 370, "symmetry": "Ag", "relative_intensity": null, "raman_active": true, "kinetic_energy": "N 98%", "motion": "stretches Y–N"}, {"frequency_cm-1": 374, "symmetry": "Bu (⊥ b)", "relative_intensity": 7, "raman_active": false, "kinetic_energy": "N 97%"}, {"frequency_cm-1": 385, "symmetry": "Bu (⊥ b)", "relative_intensity": 5, "raman_active": false, "kinetic_energy": "N 97%"}, {"frequency_cm-1": 388, "symmetry": "Bg", "relative_intensity": null, "raman_active": true, "kinetic_energy": "N 97%", "motion": "stretches Y–N"}, {"frequency_cm-1": 403, "symmetry": "Bg", "relative_intensity": null, "raman_active": true, "kinetic_energy": "N 97%"}, {"frequency_cm-1": 466, "symmetry": "Au (∥ b)", "relative_intensity": 0, "raman_active": false, "kinetic_energy": "N 99%", "motion": "stretches Y–N"}, {"frequency_cm-1": 469, "symmetry": "Ag", "relative_intensity": null, "raman_active": true, "kinetic_energy": "N 100%", "motion": "stretches Y–N"}, {"frequency_cm-1": 473, "symmetry": "Au (∥ b)", "relative_intensity": 2, "raman_active": false, "kinetic_energy": "N 100%", "motion": "stretches Y–N"}, {"frequency_cm-1": 478, "symmetry": "Ag", "relative_intensity": null, "raman_active": true, "kinetic_energy": "N 100%", "motion": "stretches Y–N"}, {"frequency_cm-1": 559, "symmetry": "Ag", "relative_intensity": null, "raman_active": true, "kinetic_energy": "N 100%", "motion": "stretches Y–N"}]}, "ground_state": {"method": "r²SCAN", "program": "dft", "energy_above_hull_meV_per_atom": 35, "magnetic_order": "none"}, "notes_on_the_results": {"notes": ["The second strongest line, at 108 cm⁻¹, is 94% as strong as the strongest, so a small error could make them change places.", "The Born charges, as means over directions and each element's atoms, are 5.24 for La, 4.27 for Y and −4.43 for N.", "The remaining notes are on the crystal's structure and ground state.", "At its size, the gap in r²SCAN is typically 20 to 40% too narrow, by our tests, and can be under half the real one."]}, "run_times": {"this_property": ["r²SCAN DFPT Γ-point phonons, permittivity and Born charges with their ground state (12 atoms, 6×6×6 k-mesh, further k-points of its own for the field's response): 2.4 min on 16 vCPUs (Intel Xeon).", "r²SCAN DFPT Γ-point phonons with their ground state (12 atoms, 840 k-points): 76 min on 16 vCPUs (Intel Xeon).", "Together these used 21 vCPU-hours."]}}